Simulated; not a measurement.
{"formula": "Rb2ScPuTe4", "space_group": "P2/m", "property": "refractive index and optical absorption", "method": {"name": "r²SCAN+rVV10 by independent particles, moved to HSE06's gap, without excitons, local fields, phonons or spin–orbit coupling", "program": "dft", "known_error": "We have no test on magnets, and in our tests on 54 other crystals with direct gaps over 1.2 eV, it missed the refractive index measured below the gap by 3% on average."}, "notes": ["Spin–orbit coupling, which is left out, splits a partly filled f shell, and may change the gap and this spectrum markedly.", "The onsets share the error of HSE06's gap. We have no test on such magnets, and in our tests on four magnetic dioxides of actinides HSE06 missed the measured gap by 0.3 eV on average.", "The remaining notes are on the crystal's structure and ground state.", "A partly filled 5f shell has several states in r²SCAN, and a calculation can end in one that is up to 0.1 eV per atom above the lowest, with another gap and another ranking of the magnetic orders.", "With moments on an open 5f shell, the gap in r²SCAN+rVV10 was typically one to two thirds of HSE06's in our tests, both without spin–orbit coupling, which may narrow them.", "r²SCAN+rVV10 can choose the wrong magnetic order, or give one to a crystal that really has none."], "caution": "Some of these results are doubtful; see the notes after them.", "structure": {"cell": {"a": 7.781, "b": 4.438, "c": 8.755, "beta": 106.86}, "sites": [["Rb", "1a", 0, 0, 0], ["Rb", "1e", 0.5, 0.5, 0], ["Sc", "1f", 0, 0.5, 0.5], ["Pu", "1g", 0.5, 0, 0.5], ["Te", "2m", 0.2167, 0, 0.6937], ["Te", "2n", 0.2503, 0.5, 0.2997]], "relaxed_in": "r²SCAN+rVV10", "starting_structure": "a calculated one from the Alexandria database"}, "values": {"refractive_index_at_long_wavelengths": 2.51, "electronic_permittivity": 6.31, "refractive_index_at_589_nm": 2.82, "refractive_index_at_589_nm_by_polarisation": {"nearly perpendicular to the ab plane": 2.54, "along b": 2.81, "at 5° from a": 3.1}, "birefringence_at_long_wavelengths": 0.266, "birefringence_at_589_nm": 0.555, "abbe_number": null, "onset_of_direct_absorption_at_1_per_μm_eV": 1.83, "onset_above_band_gap_eV": 0.12, "onset_of_direct_absorption_at_10_per_μm_eV": 2.61, "direct_absorption_at_589_nm_per_μm": 4.4, "efficiency_of_an_ideal_solar_cell_0.5_μm_thick_by_direct_absorption_percent": 22.5}, "ground_state": {"method": "r²SCAN+rVV10", "program": "dft", "energy_above_hull_meV_per_atom": 12, "magnetic_order": "antiferromagnetic"}, "notes_on_the_results": {"notes": ["Every transition is moved up by 0.88 eV, which makes the least direct gap 1.71 eV, as in HSE06. That is also its band gap, to within 0.02 eV.", "The transition across r²SCAN+rVV10's least direct gap is forbidden or nearly so: its Kane energy 2|p|²/m is under 0.01 eV. The first transition at that point whose mean Kane energy is 1 eV or more lies 1.01 eV higher.", "Some polarisation reaches 1 per μm at 1.79 eV, and at 2.29 eV all of them do, a spread of 0.50 eV. The first polarisation lies at 5° from a and the last nearly perpendicular to the ab plane, 89° apart. In between, the strongest absorption falls back to 0.71 per μm, at 1.95 eV.", "Up to 9 eV, the mean ε₂, smoothed by 0.1 eV, has peaks of 6.7 at 3.5 eV, 6.1 at 4.7 eV and 6.8 at 7.3 eV.", "Light of 589 nm lies above the direct gap, so the index there is the real part of a complex one, which we haven't tested and which can change fast with the wavelength. The mean index rises by 0.3681 from 656 to 486 nm, for an Abbe number of 4.9, which doesn't count, since the crystal absorbs at or near those wavelengths.", "Sunlight (AM1.5G) offers 22.4 mA/cm² above the band gap of 1.70 eV, of which a film 500 nm thick on a mirror, with no reflection at its front, absorbs 17.5. With only the radiative loss of a perfect absorber with that gap, a film's efficiency would be 22.5%. That is as uncertain as the absorption near the edge.", "The shift exceeds the gap that it corrects, so the strength of the absorption near the edge is uncertain. Where that absorption is strong, the index is uncertain too, even at long wavelengths. In a magnet one shift for all transitions is crude, and those within an ion's own shell, which colour many such crystals, are missing. With Pu, spin–orbit coupling could lower the edge by anything from almost nothing to about 1.2 eV, and no value from this spectrum is corrected for that. If p, d or f levels of Pu and Te form a band edge, spin–orbit coupling mixes them, which can brighten a weak or forbidden transition, though not one that parity forbids, and can shrink the spread between polarisations. r²SCAN+rVV10 misplaces the f levels of Pu, so the transitions from or to them are unreliable.", "The remaining notes are on the crystal's structure and ground state.", "The ground state's moments on plutonium are the spins alone, without the orbital moments that spin–orbit coupling brings. The real moments on plutonium, and their order, may be quite different, or they may vanish."]}, "run_times": {"this_property": ["HSE06 single point with band energies, 2 runs (16 atoms, 18 k-points, bands at 7 k-points, spin-polarised): 8.9 to 13 min each on 32 vCPUs (Intel Xeon).", "PBEsol+U single point, 2 runs (16 atoms, 6 k-points, spin-polarised): 16 to 43 s each on 4 vCPUs (Intel Xeon).", "PBEsol+U search for the lowest filling of the orbitals (16 atoms, 6 k-points, spin-polarised, light settings): 3.5 min on 4 vCPUs (Intel Xeon).", "r²SCAN+rVV10 single point with independent-particle optics, 2 runs (16 atoms, 75 k-points, spin-polarised): 3.6 min (1 k-point for the optics, 62 empty bands) and 30 min (132 empty bands, k·p interpolation between the k-points) on 16 vCPUs (Intel Xeon).", "Together these used 21 vCPU-hours."]}}